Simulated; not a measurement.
{"formula": "LiBaAs", "space_group": "P-6m2", "property": "point defect", "of": {"defect": "Li vacancy"}, "method": {"name": "HSE06 supercell at one k-point, with the atoms held where r²SCAN+rVV10 left them after a search in PBEsol, and corrected for its size", "program": "VASP 6.6.1, with our DFT code for the band gap and the permittivities, and pydefect 0.10.1 for the correction"}, "notes": ["Charges from +3 to −1 were calculated, in a supercell of 48 atoms whose images lie 11.9 Å apart. There, at one mean-value k-point, away from Γ, VASP relaxed 15 defect structures with PBEsol, and then, with r²SCAN+rVV10, the best at each charge that the defect held. A relaxation stops, often at its first step in the second functional, once it is predicted to gain under 4 meV more in the first or 8 meV in the second, and that gain is counted. One that runs out of steps may have up to 50 meV left. The size correction (after Kumagai and Oba) uses a static permittivity of 14 to 31 by axis.", "Only the nearest neighbours are listed, so longer bonds may be left out.", "The remaining notes are on the crystal's structure and ground state.", "A real form can lie above another if it is made at high pressure or temperature. DFT can also misrank two forms, as r²SCAN puts rutile above anatase, and hcp Co above bcc."], "caution": "Some of these results are doubtful; see the notes after them.", "structure": {"cell": {"a": 4.506, "c": 4.571}, "sites": [["Li", "1a", 0, 0, 0], ["Ba", "1d", "1/3", "2/3", 0.5], ["As", "1e", "2/3", "1/3", 0]], "relaxed_in": "r²SCAN+rVV10", "starting_structure": "a calculated one from the Materials Project"}, "values": {"host_band_gap_eV": 1.22, "stable_charges": [3, -1], "transition_levels": [{"charges": "+3/-1", "above_valence_band_eV": 0.13, "below_conduction_band_eV": 1.1}]}, "ground_state": {"method": "r²SCAN+rVV10", "program": "our DFT code", "energy_above_hull_meV_per_atom": 44, "magnetic_order": "none"}, "notes_on_the_results": {"notes": ["VASP then ran HSE06 on five of the defect's structures and on the perfect cell, with the atoms held. Those are the states that were stable in r²SCAN or might become so, and the hybrid hasn't tested any other charge. The valence-band top is the perfect cell's highest level, moved by r²SCAN's step from its k-point to the true top, and the gap of 1.2 eV is HSE06's by our DFT code.", "As the Fermi level rises through the gap, the defect's charge goes from +3 to −1. (+3/−1) lies 0.13 eV above the valence-band top and 1.10 eV below the conduction-band bottom. It takes more than one electron at once (negative U), and there the charge +2 lies 0.17 eV higher, +1 lies 0.82 eV higher and 0 lies 0.12 eV higher by a hydrogen-like estimate.", "Counting from the valence-band top, the study from r²SCAN+rVV10's energies, in the same gap, has (+3/−1) at 0.08 eV.", "At a charge of −1, its 3 nearest As (at first 2.60 Å away) move about 0.15 Å outwards. At a charge of +3, one As atom nearby moves 2.6 Å, into the empty site, and then has 2 As at 2.54 Å.", "That near the valence-band top, and at so high a charge, (+3/−1) may not lie in the gap at all, given the error of the correction for the cell's size.", "The remaining notes are on the crystal's structure and ground state.", "The crystal lies 44 meV per atom above another structure of this formula, one built by analogy with a form of LiBaP, in space group P6_3/mmc.", "At its size, the gap in r²SCAN+rVV10 is typically 20 to 40% too narrow, by our tests, and can be under half the real one."], "on_the_method": {"known_error": "This sort of defect wasn't checked systematically, but donors' levels deeper than 0.1 eV were 0.3 eV from measured ones on average, and anion vacancies' 0.5 eV."}}, "run_times": {"this_property": ["Our DFT code, r²SCAN single point, 2 runs (3 atoms): 7 s (5×5×5 k-mesh) and 7 s (8×8×8 k-mesh) on 4 vCPUs (AMD EPYC).", "Our DFT code, r²SCAN single point with band energies, 2 runs (3 atoms, 7×7×7 k-mesh): 7 s (bands at 3 k-points) and 11 s (bands at 133 k-points) on 4 vCPUs (AMD EPYC).", "Our DFT code, HSE06 single point with band energies (3 atoms, 6×6×6 k-mesh, bands at 1 k-point): 21 s on 16 vCPUs (AMD EPYC).", "Our DFT code, r²SCAN single point with band energies (3 atoms, 7×7×7 k-mesh, bands at 4 k-points): 8 s on 4 vCPUs (Intel Xeon).", "Our DFT code, r²SCAN DFPT Γ-point phonons, permittivity and Born charges with their ground state (3 atoms, 7×7×7 k-mesh, further k-points of its own for the field's response): 59 s on 4 vCPUs (Intel Xeon).", "pydefect, finite-size charge corrections, 20 runs: 2 to 3 s each on 4 vCPUs (AMD EPYC), summing to 44 s.", "Its runs, timed or not, include those on the perfect crystal, and the semilocal search for the defect's structures."]}}